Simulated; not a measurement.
{"formula": "Cu2O(SeO3)", "space_group": "P2_1/c", "property": "phonon spectrum", "method": {"name": "harmonic phonons by finite displacements in r²SCAN", "program": "The DFT code for the forces and phonopy 4.13 for the interpolation, with our own scripts for the force constants and sums", "known_error": "In our tests of r²SCAN on magnetic insulators, mostly with a U, the highest optical frequency at Γ, without any longitudinal shift, was typically 1% from the measured one and at worst 35% (17 crystals), and the entropy, which lacks the spins' part, up to 22% too low (4)."}, "notes": ["The force constants are from frozen waves at 8 distinct wavevectors, on a superlattice that is at least 11 Å across.", "The LO–TO splitting is from Born charges and ε∞ found by perturbation theory with PBEsol+U, on the crystal as relaxed in PBEsol+U, with a U of 7 eV on Cu, so the longitudinal modes and the highest frequency are less sure than the rest.", "The optical frequencies at Γ are without the shift of the longitudinal modes.", "The sums over the modes are given whether or not the crystal survives to each temperature, and leave out anharmonicity, thermal expansion and the spins' part.", "An instability between the calculated wavevectors could be missed, as could a weak one to a uniform strain.", "The Debye temperature is that of a Debye spectrum with the same mean frequency, and can lie far from the usual one, which rests on the sound waves.", "The dispersion's lines are in the reciprocal axes of the conventional cell, and run from Γ up to the wave that doubles the primitive cell. A point with * is interpolated, which is least sure for the lowest branches, and can make a real mode imaginary. At ζ = 0 the longitudinal modes have their shift for that direction.", "Wavevectors q are in the reciprocal axes of the conventional cell.", "The remaining notes are on the crystal's structure and ground state.", "r²SCAN can choose the wrong magnetic order, or give one to a crystal that really has none."], "caution": "The crystal's structure or ground state is in some doubt; see the notes after the results.", "values": {"has_imaginary_modes": false, "highest_frequency_cm-1": 809, "optical_frequencies_at_gamma_cm-1": [63, 75, 76, 98, 99, 110, 110, 113, 117, 122, 126, 131, 137, 137, 146, 148, 149, 155, 162, 164, 167, 184, 187, 187, 194, 196, 199, 203, 208, 233, 235, 235, 248, 282, 287, 299, 302, 309, 311, 314, 324, 334, 341, 356, 362, 376, 382, 394, 399, 402, 417, 429, 438, 438, 464, 470, 473, 477, 481, 491, 493, 500, 511, 517, 532, 542, 546, 546, 551, 671, 674, 676, 711, 713, 721, 735, 751, 793, 797, 797, 802], "highest_longitudinal_frequency_at_gamma_cm-1": 809, "frequencies_at_zone_boundary_cm-1": {"q = (0, 0, 1/2)": [37, 37, 50, 50, 65, 65, 102, 102, 108, 108, 117, 117, 123, 123, 138, 138, 141, 141, 146, 146, 157, 157, 164, 164, 184, 184, 196, 196, 199, 199, 206, 206, 213, 213, 261, 261, 283, 283, 298, 298, 311, 311, 321, 321, 337, 337, 358, 358, 384, 384, 398, 398, 407, 407, 435, 435, 450, 450, 466, 466, 485, 485, 489, 489, 516, 516, 531, 531, 541, 541, 552, 552, 676, 676, 711, 711, 716, 716, 744, 744, 795, 795, 800, 800], "q = (1/2, 0, 1/2)": [45, 45, 62, 62, 90, 90, 97, 97, 110, 110, 116, 116, 122, 122, 127, 127, 141, 141, 147, 147, 157, 157, 168, 168, 179, 179, 190, 190, 196, 196, 213, 213, 231, 231, 265, 265, 271, 271, 298, 298, 305, 305, 323, 323, 334, 334, 352, 352, 380, 380, 401, 401, 416, 416, 440, 440, 453, 453, 463, 463, 485, 485, 499, 499, 504, 504, 534, 534, 544, 544, 549, 549, 673, 673, 691, 691, 723, 723, 761, 761, 796, 796, 804, 804], "q = (1/2, 0, 0)": [49, 50, 59, 64, 94, 97, 99, 100, 106, 109, 115, 115, 122, 124, 126, 131, 132, 145, 146, 147, 156, 158, 159, 178, 179, 181, 188, 189, 194, 195, 206, 209, 219, 228, 268, 269, 271, 280, 296, 297, 307, 307, 318, 319, 334, 340, 348, 356, 378, 380, 392, 412, 412, 419, 430, 447, 450, 456, 460, 466, 482, 486, 500, 506, 512, 517, 522, 526, 543, 545, 547, 549, 679, 680, 684, 686, 723, 731, 754, 758, 795, 800, 802, 803], "q = (0, 1/2, 1/2)": [56, 56, 75, 75, 84, 84, 97, 97, 102, 102, 108, 108, 131, 131, 134, 134, 141, 141, 152, 152, 162, 162, 176, 176, 177, 177, 184, 184, 204, 204, 214, 214, 226, 226, 249, 249, 275, 275, 282, 282, 304, 304, 324, 324, 345, 345, 362, 362, 372, 372, 405, 405, 419, 419, 443, 443, 445, 445, 477, 477, 477, 477, 489, 489, 509, 509, 528, 528, 545, 545, 552, 552, 673, 673, 699, 699, 723, 723, 736, 736, 798, 798, 802, 802], "q = (0, 1/2, 0)": [62, 62, 70, 70, 89, 89, 100, 100, 110, 110, 115, 115, 120, 120, 129, 129, 145, 145, 155, 155, 163, 163, 168, 168, 178, 178, 180, 180, 206, 206, 216, 216, 226, 226, 250, 250, 269, 269, 280, 280, 308, 308, 324, 324, 346, 346, 360, 360, 377, 377, 404, 404, 420, 420, 439, 439, 450, 450, 469, 469, 482, 482, 489, 489, 511, 511, 526, 526, 544, 544, 554, 554, 669, 669, 701, 701, 724, 724, 736, 736, 798, 798, 803, 803], "q = (1/2, 1/2, 1/2)": [66, 66, 75, 75, 90, 90, 97, 97, 107, 107, 112, 112, 129, 129, 140, 140, 146, 146, 154, 154, 155, 155, 166, 166, 180, 180, 183, 183, 200, 200, 210, 210, 239, 239, 240, 240, 261, 261, 277, 277, 325, 325, 331, 331, 342, 342, 345, 345, 379, 379, 405, 405, 428, 428, 442, 442, 457, 457, 464, 464, 489, 489, 493, 493, 508, 508, 522, 522, 544, 544, 549, 549, 674, 674, 683, 683, 734, 734, 734, 734, 798, 798, 806, 806], "q = (1/2, 1/2, 0)": [68, 68, 72, 72, 88, 88, 92, 92, 109, 109, 116, 116, 127, 127, 133, 133, 139, 139, 156, 156, 160, 160, 170, 170, 180, 180, 184, 184, 197, 197, 221, 221, 235, 235, 241, 241, 255, 255, 280, 280, 322, 322, 332, 332, 341, 341, 345, 345, 377, 377, 408, 408, 424, 424, 441, 441, 456, 456, 466, 466, 492, 492, 493, 493, 508, 508, 521, 521, 544, 544, 550, 550, 674, 674, 683, 683, 732, 732, 736, 736, 797, 797, 806, 806]}, "dispersion_cm-1": {"(ζ, 0, 0)": {"ζ = 0": [0, 0, 0, 63, 75, 76, 98, 99, 110, 110, 113, 117, 122, 126, 131, 137, 137, 146, 148, 149, 155, 162, 165, 177, 184, 187, 187, 194, 196, 199, 205, 208, 233, 235, 241, 248, 282, 287, 299, 303, 309, 311, 314, 324, 334, 341, 356, 365, 376, 382, 394, 399, 402, 417, 429, 438, 439, 464, 470, 474, 477, 481, 491, 493, 500, 517, 521, 542, 544, 546, 551, 560, 674, 676, 685, 711, 713, 735, 751, 762, 793, 797, 797, 803], "ζ = 1/4*": [31, 38, 60, 64, 73, 80, 94, 106, 108, 113, 114, 115, 119, 128, 128, 131, 141, 143, 148, 152, 152, 154, 165, 178, 183, 185, 186, 189, 192, 203, 206, 206, 227, 231, 253, 257, 282, 286, 291, 301, 308, 309, 318, 321, 334, 341, 352, 359, 377, 381, 393, 406, 410, 418, 429, 441, 445, 460, 465, 465, 483, 486, 490, 497, 507, 518, 522, 541, 542, 545, 551, 551, 675, 677, 686, 700, 717, 733, 754, 757, 794, 798, 800, 803], "ζ = 1/2": [49, 50, 59, 64, 94, 97, 99, 100, 106, 109, 115, 115, 122, 124, 126, 131, 132, 145, 146, 147, 156, 158, 159, 178, 179, 181, 188, 189, 194, 195, 206, 209, 219, 228, 268, 269, 271, 280, 296, 297, 307, 307, 318, 319, 334, 340, 348, 356, 378, 380, 392, 412, 412, 419, 430, 447, 450, 456, 460, 466, 482, 486, 500, 506, 512, 517, 522, 526, 543, 545, 547, 549, 679, 680, 684, 686, 723, 731, 754, 758, 795, 800, 802, 803]}, "(0, ζ, 0)": {"ζ = 0": [0, 0, 0, 63, 75, 76, 98, 99, 110, 111, 113, 119, 122, 126, 131, 137, 137, 146, 149, 149, 155, 162, 165, 167, 184, 187, 187, 194, 195, 200, 203, 208, 233, 235, 235, 248, 287, 288, 299, 302, 309, 311, 314, 324, 334, 341, 359, 362, 376, 382, 394, 399, 402, 417, 429, 438, 438, 464, 471, 473, 477, 481, 491, 500, 511, 512, 530, 532, 546, 546, 551, 557, 671, 674, 676, 711, 721, 726, 735, 751, 793, 797, 802, 809], "ζ = 1/4*": [35, 38, 58, 69, 78, 88, 99, 100, 106, 112, 112, 119, 120, 129, 132, 136, 139, 141, 144, 146, 157, 165, 169, 176, 180, 182, 188, 190, 194, 199, 206, 210, 219, 241, 244, 254, 272, 280, 289, 297, 299, 316, 322, 325, 337, 347, 357, 357, 376, 388, 399, 400, 406, 426, 429, 438, 441, 458, 469, 474, 481, 484, 488, 496, 511, 512, 525, 530, 544, 545, 552, 556, 667, 674, 686, 712, 721, 722, 734, 746, 795, 798, 802, 807], "ζ = 1/2": [62, 62, 70, 70, 89, 89, 100, 100, 110, 110, 115, 115, 120, 120, 129, 129, 145, 145, 155, 155, 163, 163, 168, 168, 178, 178, 180, 180, 206, 206, 216, 216, 226, 226, 250, 250, 269, 269, 280, 280, 308, 308, 324, 324, 346, 346, 360, 360, 377, 377, 404, 404, 420, 420, 439, 439, 450, 450, 469, 469, 482, 482, 489, 489, 511, 511, 526, 526, 544, 544, 554, 554, 669, 669, 701, 701, 724, 724, 736, 736, 798, 798, 803, 803]}, "(0, 0, ζ)": {"ζ = 0": [0, 0, 0, 63, 75, 76, 98, 99, 110, 110, 113, 117, 122, 126, 131, 137, 137, 146, 148, 149, 155, 162, 165, 168, 186, 187, 187, 194, 196, 199, 204, 208, 233, 235, 242, 248, 282, 287, 300, 303, 309, 311, 314, 324, 334, 342, 356, 366, 376, 382, 394, 399, 402, 417, 429, 438, 438, 464, 470, 474, 477, 481, 491, 493, 500, 517, 528, 538, 542, 546, 551, 554, 674, 676, 711, 713, 716, 724, 735, 751, 793, 797, 797, 803], "ζ = 1/4*": [18, 26, 37, 55, 68, 74, 98, 103, 108, 113, 115, 116, 122, 124, 133, 137, 137, 144, 148, 149, 155, 161, 163, 167, 185, 185, 191, 195, 197, 199, 205, 206, 221, 225, 252, 260, 276, 293, 296, 301, 310, 312, 316, 323, 335, 341, 356, 362, 380, 383, 395, 401, 401, 414, 431, 437, 441, 462, 464, 470, 481, 483, 488, 495, 502, 522, 525, 536, 541, 544, 552, 552, 675, 676, 711, 713, 715, 720, 738, 749, 793, 796, 798, 802], "ζ = 1/2": [37, 37, 50, 50, 65, 65, 102, 102, 108, 108, 117, 117, 123, 123, 138, 138, 141, 141, 146, 146, 157, 157, 164, 164, 184, 184, 196, 196, 199, 199, 206, 206, 213, 213, 261, 261, 283, 283, 298, 298, 311, 311, 321, 321, 337, 337, 358, 358, 384, 384, 398, 398, 407, 407, 435, 435, 450, 450, 466, 466, 485, 485, 489, 489, 516, 516, 531, 531, 541, 541, 552, 552, 676, 676, 711, 711, 716, 716, 744, 744, 795, 795, 800, 800]}}, "density_of_states": {"bin_width_cm-1": 50, "percent_of_modes": [1, 8, 14, 12, 6, 6, 8, 5, 7, 9, 8, 2, 0, 4, 5, 3, 2]}, "mean_frequency_cm-1": 349, "mean_frequency_by_element_cm-1": {"Cu": 205, "Se": 258, "O": 443}, "debye_temperature_of_the_mean_frequency_K": 669, "widest_gap_cm-1": 91, "branch_groups": [{"branches": 48, "range_cm-1": [0, 366], "kinetic_energy_percent": {"Cu": 45, "O": 35, "Se": 20}}, {"branches": 24, "range_cm-1": [372, 576], "kinetic_energy_percent": {"O": 87}}, {"branches": 8, "range_cm-1": [667, 774], "kinetic_energy_percent": {"O": 86, "Se": 14}}, {"branches": 4, "range_cm-1": [793, 809], "kinetic_energy_percent": {"O": 90}}], "zero_point_energy_meV_per_atom": 64.9, "vibrational_free_energy_meV_per_atom": {"50 K": 65, "100 K": 63, "200 K": 52, "298 K": 34, "600 K": -57, "1000 K": -233}, "vibrational_entropy_J_per_K_mol_atoms": {"50 K": 1.7, "100 K": 5.8, "200 K": 14.1, "298 K": 21.0, "600 K": 36.0, "1000 K": 48.2}, "isochoric_heat_capacity_J_per_K_mol_atoms": {"50 K": 3.5, "100 K": 8.6, "200 K": 15.5, "298 K": 19.2, "600 K": 23.1, "1000 K": 24.2}, "isochoric_specific_heat_at_298_K_J_per_g_K": 0.498, "mean_on_site_force_constant_N_per_m": {"Cu": 207, "Se": 517, "O": 225}, "rms_displacement_along_one_axis_at_298_K_Å": {"Cu": 0.088, "Se": 0.087, "O": 0.102}, "rms_displacement_along_one_axis_at_0_K_Å": {"Cu": 0.042, "Se": 0.039, "O": 0.059}, "rms_displacement_by_axis_at_298_K_Å": {"Cu": {"a": 0.092, "b": 0.081, "c": 0.09}, "Se": {"a": 0.088, "b": 0.082, "c": 0.095}, "O": {"a": 0.102, "b": 0.096, "c": 0.109}}}, "measured": ["Measured on Cu2OSeO3 (cubic P2_13, P213): highest zone-centre phonon 831 cm⁻¹ (single crystal, 20 K, IR reflectance)."], "structure": {"cell": {"a": 6.98, "b": 5.97, "c": 10.757, "beta": 128.04}, "sites": [["Cu", "2a", 0, 0, 0], ["Cu", "2b", 0.5, 0, 0], ["Cu", "4e", 0.0063, 0.2039, 0.2582], ["Se", "4e", 0.3334, 0.5769, 0.0972], ["O", "4e", 0.0884, 0.5626, 0.8974], ["O", "4e", 0.1526, 0.0331, 0.8996], ["O", "4e", 0.2357, 0.7162, 0.6551], ["O", "4e", 0.4534, 0.2142, 0.4022]], "relaxed_in": "r²SCAN", "starting_structure": "a calculated one from the Materials Project"}, "ground_state": {"method": "r²SCAN", "program": "dft", "energy_above_hull_meV_per_atom": 0, "magnetic_order": "antiferromagnetic"}, "notes_on_the_results": {"notes": ["The zone's boundary is listed only where a wave doubles the cell. The softest mode there has 43% of its kinetic energy on Cu, 32% on Se and 25% on O, and moves the atoms mostly along a.", "The forces are those of its calculated antiferromagnetic order at 0 K.", "The remaining notes are on the crystal's structure and ground state.", "Without a U, the gap in r²SCAN of a compound with moments on an open d shell can be several times too narrow."]}, "run_times": {"this_property": ["r²SCAN single point, 199 runs (spin-polarised): from 51 s (28 atoms, 96 k-points) to 2.8 min (56 atoms, 48 k-points) on 16 vCPUs (AMD EPYC), summing to 6.4 h.", "PBEsol+U single point, 3 runs (28 atoms, spin-polarised): from 13 s (32 k-points) to 34 s (120 k-points) on 16 vCPUs (AMD EPYC), summing to 70 s.", "PBEsol+U search for the lowest filling of the orbitals (28 atoms, 8 k-points, spin-polarised, light settings): 36 s on 4 vCPUs (AMD EPYC).", "PBEsol+U relaxation (28 atoms, 32 k-points, spin-polarised, 6 steps): 45 s on 16 vCPUs (AMD EPYC).", "PBEsol+U single point with band energies, 3 runs (28 atoms, 120 k-points, spin-polarised): from 42 s (bands at 45 k-points) to 1.8 min (bands at 126 k-points) on 16 vCPUs (AMD EPYC), summing to 3.4 min.", "PBEsol+U DFPT permittivity and Born charges with their ground state (28 atoms, 48 k-points, further k-points of its own for the field's response, spin-polarised): 3.2 min on 16 vCPUs (AMD EPYC).", "phonopy, phonon spectrum and thermal properties from given force constants (28 atoms): 12 s on 4 vCPUs (Intel Xeon).", "phonopy, phonon density of states from given force constants (28 atoms): 5 s on 4 vCPUs (Intel Xeon).", "phonopy, phonon dispersion from given force constants (28 atoms): 3 s on 4 vCPUs (Intel Xeon).", "Together these used 105 vCPU-hours."]}}